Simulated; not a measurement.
{"formula": "Y2Co5Ga2", "space_group": "R-3m", "property": "magnetic ground state among collinear orders", "method": {"name": "r²SCAN", "program": "dft", "known_error": "On metals of V to Ni other than oxides and halides in our tests, it told rightly whether a magnet has a net moment or is an antiferromagnet in 82 of 96, made strong magnets' net moments 14% too large on average, and gave moments to 13 of 22 that have no magnetic order. Its competing phases and elements may have used any of our builds. Put on one zero, their energies agreed within 0.13 meV per atom in nine of ten, but about one magnetic run in fifty ended in another state."}, "notes": ["The moments are spins alone, and a site's is that within a sphere whose radius is about 0.4 of its atom's shortest bond.", "A label such as Y1 counts that element's sites, in the structure's order.", "Moments that are too large can reverse the polarisation's sign, as they do in iron.", "r²SCAN puts the magnetic metals Cr, Fe and Co too low in energy beside many of their compounds, so one that has been made can seem unstable, most of all where that element is among its competing phases.", "In our tests r²SCAN made most magnetic metals' net moments too large, a few by over half. A weak moment can be several times too large, and even a large one may not be real."], "caution": "Some of these results are doubtful; see the notes after them.", "structure": {"cell": {"a": 5.169, "c": 35.074}, "sites": [["Y", "6c", 0, 0, 0.3524], ["Y", "6c", 0, 0, 0.4509], ["Co", "3a", 0, 0, 0], ["Co", "9d", 0.5, 0, 0.5], ["Co", "18h", 0.1658, 0.8342, 0.9447], ["Ga", "6c", 0, 0, 0.1116], ["Ga", "6c", 0, 0, 0.2229]], "relaxed_in": "r²SCAN", "starting_structure": "a guess, made by putting other elements into another crystal's structure, and relaxing or resizing it with learned potentials"}, "values": {"magnetic_order": "ferrimagnetic", "kind_of_order_is_decided_in_this_method": true, "net_moment_μB_per_formula_unit": 2.61, "magnetisation_T": 0.22, "site_moments_μB": {"Y1": -0.26, "Y2": 0.04, "Co1": 1.88, "Co2": -1.27, "Co3": 1.49}, "spin_polarisation_at_fermi_level_percent": -19, "list_of_orders": [{"order": "the ground state's order (spins opposed in none of the Co1–Co3 pairs at 2.44 Å, none of the Co2–Co2 pairs at 2.58 Å, all of the Co2–Co3 pairs at 3.91 Å and all of the Co1–Co2 pairs at 6.03 Å)", "energy_meV_per_magnetic_atom": -18.4}, {"order": "parallel spins", "energy_meV_per_magnetic_atom": 0}, {"order": "spins opposed in none of the Co1–Co3 pairs at 2.44 Å, 2/3 of the Co2–Co2 pairs at 2.58 Å, 1/3 of the Co2–Co3 pairs at 3.91 Å and 1/3 of the Co1–Co2 pairs at 6.03 Å", "energy_meV_per_magnetic_atom": 3.6}]}, "ground_state": {"method": "r²SCAN", "program": "dft", "energy_above_hull_meV_per_atom": 83}, "notes_on_the_results": {"notes": ["By their coarse meshes of k-points, the list's energies can be several meV off.", "The polarisation is averaged over about 0.1 eV, and is negative since it favours the minority spin.", "Spins are parallel out to 2.60 Å, and opposed in all of the Co2–Co3 pairs at 3.91 Å and in none of the Co3–Co3 pairs at 4.15 Å.", "This is the lowest state found from 74 collinear starts. The list's distances and energies, per Co, are from rougher runs with fewer k-points, on the structure relaxed from parallel spins. With the two compared states relaxed and with the full k-points, this state lies 18.6 meV per Co below parallel spins. The list leaves out further states, from +42 up."]}}